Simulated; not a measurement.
{"formula": "Sr3B2S6", "space_group": "C2/c", "property": "surface energy and band edges", "of": {"face": "(0 0 1)", "termination": "S, with Sr at 0.25 Å beneath it as cut"}, "method": {"name": "r²SCAN on a slab, with HSE06 for the band edges that are marked so", "program": "dft", "known_error": "In our tests on ten faces, ionisation energies were on average 0.4 eV off in HSE06 and 0.8 in r²SCAN, and up to 1.1 and 1.7 too low (MgO), and seven faces' affinities 0.3 and 0.4 eV off on average, and up to 0.9 and 1.2; the surface energy is untested."}, "notes": ["The cut breaks 11.8 Sr–S (3.10 to 3.18 Å) bonds per nm², for the two new faces together.", "The slab is bare and stoichiometric. A learned potential (PET-OMat) chose its cut and starting positions, from which r²SCAN relaxed it, with its middle held. A reconstruction may have been missed.", "The remaining notes are on the crystal's structure and ground state.", "The gap in r²SCAN is typically 20 to 30% too narrow, by our tests."], "values": {"surface_energy_J_per_m2": 0.32, "ionisation_energy_eV": 4.93, "electron_affinity_eV": 2.27, "ionisation_energy_hse06_eV": 5.34, "electron_affinity_hse06_eV": 2.04, "gap_at_face_eV": 2.66, "tensile_surface_stress_averaged_over_directions_N_per_m": 0.5, "outer_atoms_move_out_from_slab_middle_A": {"S": 0.02}}, "structure": {"cell": {"a": 10.241, "b": 6.646, "c": 15.512, "beta": 102.3}, "sites": [["Sr", "4e", 0, 0.0192, 0.25], ["Sr", "8f", 0.1628, 0.4862, 0.5868], ["B", "8f", 0.1386, 0.3967, 0.8649], ["S", "8f", 0.0744, 0.2027, 0.9294], ["S", "8f", 0.111, 0.3416, 0.3923], ["S", "8f", 0.2218, 0.3069, 0.7801]], "relaxed_in": "r²SCAN", "starting_structure": "a measured one from the Crystallography Open Database", "slab": {"atoms": 44, "thickness_A": 30.3, "surface_cell": {"a": 6.1, "b": 6.1, "gamma": 114.0}}}, "ground_state": {"method": "r²SCAN", "program": "dft", "energy_above_hull_meV_per_atom": 0, "magnetic_order": "none"}, "run_times": {"this_property": ["The learned potential PET-OMat, first guess at the structure, which DFT may not use (22 atoms): 11 s on 4 vCPUs (AMD EPYC).", "The learned potential PET-OMat, screening and relaxations of candidate slabs, 3 runs (at most 128 atoms): from 53 s (1 face) to 8.5 min (15 faces) on 16 vCPUs, summing to 11 min.", "r²SCAN relaxation in a fixed cell, 6 runs (cell with vacuum): from 10 s (22 atoms, 9 k-points, 4 steps) to 52 s (110 atoms, 3 k-points, 5 steps) on 16 vCPUs (AMD EPYC), summing to 3.0 min.", "r²SCAN single point, 8 runs: from 9 s (22 atoms, 16 k-points, cell with vacuum) to 70 s (110 atoms, 8 k-points, cell with vacuum) on 16 vCPUs (AMD EPYC), summing to 4.0 min.", "r²SCAN single point, 4 runs: from 15 s (22 atoms, 4 k-points, cell with vacuum) to 31 s (44 atoms, 2 k-points, cell with vacuum) on 4 vCPUs (AMD EPYC), summing to 92 s.", "r²SCAN single point with band energies, 3 runs (cell with vacuum): from 50 s (44 atoms, 16 k-points, bands at 20 k-points) to 2.2 min (110 atoms, 8 k-points, bands at 14 k-points) on 16 vCPUs (AMD EPYC), summing to 4.4 min.", "r²SCAN single point with band energies, 2 runs (22 atoms, bands at 1 k-point): 15 s (15 k-points) and 21 s (30 k-points) on 4 vCPUs (AMD EPYC).", "HSE06 single point with band energies (22 atoms, 30 k-points, bands at 4 k-points): 25 s on 32 vCPUs (AMD EPYC).", "HSE06 single point, 3 runs (cell with vacuum): from 14 s (22 atoms, 4 k-points) to 74 s (66 atoms, 2 k-points) on 16 vCPUs (AMD EPYC), summing to 2.0 min.", "Together these used 6.8 vCPU-hours.", "These runs were for 3 cuts of its faces together."]}}